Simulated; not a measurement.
{"formula": "Pr(NH2SO3)3·2H2O", "space_group": "P-1", "property": "orbital make-up of the electronic states", "method": {"name": "r²SCAN+rVV10, with Löwdin's projections of the states", "program": "our DFT code", "known_error": "In our tests on 61 crystals, our DFT code and VASP agreed within 0.05 eV on a centre and 1 point on a share nine times in ten, but another choice of orbitals often changes a share by 10 to 60% of itself, and typically moves a centre by 0.1 eV, or by 0.3 for an early metal's d and 0.7 for a metal's p."}, "notes": ["Our DFT code projects the states on free atoms' orbitals, made orthogonal by Löwdin's method, and our own script averages over energy, so counts and shares are approximate.", "A shell's centre is the mean energy of the middle 80% of its filled states, over all its element's atoms, and its marks are the means around their 10% and 90% points. Its count includes its share of the bonds, so a formally empty shell has one too.", "What a shell has below the lowest energy that is counted, as in the 2s bands of N, O and F, is left out, so its count can be short.", "Energies are from the valence-band top, and states are counted down to −12 eV. A shell may have gaps between its marks, so its centre is a mean and needn't be a level. Weight in a distant band can pull a mark far out, and the centre too.", "The shares of the highest filled and the lowest empty state are means over any states that are degenerate with them. Those within 0.3 eV can differ, since a flatter band nearby can outweigh that state.", "The rest of the states lies in shells that aren't named, such as most elements' outer s, or in no orbital, as between the atoms. At the lowest empty state it is so large that the named shells are a poor description. Most metals' empty p shells aren't projected on, so their neighbours' counts and shares take in part of that weight.", "The d shell of Pr is wide enough to take in part of the neighbours' states, so its weight in the filled states can be too high.", "The remaining notes are on the crystal's structure and ground state.", "Pr is calculated as trivalent, with its 4f electrons held in the core, so their moment and levels are left out. Its PAW file is pslibrary's, regenerated with an added f projector that was set by agreement with VASP.", "Pr's filled 4f level can really lie above the anions' bands, and narrow the gap greatly.", "The gap in r²SCAN+rVV10 is usually too narrow, unless a real 4f level lies inside it."], "structure": {"cell": {"a": 7.795, "b": 8.986, "c": 9.219, "alpha": 118.18, "beta": 94.38, "gamma": 92.04}, "sites": [["Pr", "2i", 0.2227, 0.3758, 0.2147], ["N", "2i", 0.2187, 0.9106, 0.2522], ["N", "2i", 0.2356, 0.3257, 0.6946], ["N", "2i", 0.3212, 0.8671, 0.7348], ["H", "2i", 0.1244, 0.9748, 0.3233], ["H", "2i", 0.1361, 0.2376, 0.624], ["H", "2i", 0.1933, 0.444, 0.7527], ["H", "2i", 0.2841, 0.0164, 0.1345], ["H", "2i", 0.3077, 0.0174, 0.9634], ["H", "2i", 0.3182, 0.8974, 0.3232], ["H", "2i", 0.3337, 0.3208, 0.8769], ["H", "2i", 0.3868, 0.7841, 0.7596], ["H", "2i", 0.394, 0.903, 0.6674], ["H", "2i", 0.4882, 0.6554, 0.0129], ["S", "2i", 0.1368, 0.7237, 0.1052], ["S", "2i", 0.1362, 0.7699, 0.6222], ["S", "2i", 0.3945, 0.3221, 0.585], ["O", "2i", 0.0302, 0.2416, 0.9502], ["O", "2i", 0.0362, 0.747, 0.7393], ["O", "2i", 0.0668, 0.8839, 0.5663], ["O", "2i", 0.1159, 0.6085, 0.1761], ["O", "2i", 0.1692, 0.6051, 0.4868], ["O", "2i", 0.2584, 0.6675, 0.9814], ["O", "2i", 0.3142, 0.0879, 0.084], ["O", "2i", 0.3223, 0.2853, 0.4193], ["O", "2i", 0.3865, 0.3388, 0.9851], ["O", "2i", 0.4809, 0.4936, 0.6794], ["O", "2i", 0.4999, 0.1897, 0.5783]], "relaxed_in": "r²SCAN+rVV10", "starting_structure": "a calculated one from the Open Quantum Materials Database"}, "values": {"filled_shells": {"Pr 5d": {"electrons_per_atom": 1.1, "centre_eV": -4.09, "lower_mark_eV": -7.8, "upper_mark_eV": -1.2}, "N 2p": {"electrons_per_atom": 4.2, "centre_eV": -4.13, "lower_mark_eV": -8.1, "upper_mark_eV": -0.2}, "H 1s": {"electrons_per_atom": 0.4, "centre_eV": -6.5, "lower_mark_eV": -8.7, "upper_mark_eV": -3.5}, "S 3p": {"electrons_per_atom": 1.3, "centre_eV": -6.23, "lower_mark_eV": -7.8, "upper_mark_eV": -3.8}, "O 2p": {"electrons_per_atom": 4.9, "centre_eV": -2.75, "lower_mark_eV": -6.6, "upper_mark_eV": -0.4}}, "shares_within_0.3_eV_of_the_valence_band_top_percent": {"O 2p": 66, "N 2p": 30, "the rest": 3}, "shares_within_0.3_eV_of_the_conduction_band_bottom_percent": {"Pr 5d": 80, "O 2p": 6, "S 3p": 3, "H 1s": 2, "N 2p": 1, "the rest": 8}, "shares_of_the_highest_filled_state_percent": {"O 2p": 72, "N 2p": 25, "the rest": 2}, "shares_of_the_lowest_empty_state_percent": {"Pr 5d": 32, "H 1s": 20, "O 2p": 4, "S 3p": 2, "N 2p": 1, "the rest": 42}}, "ground_state": {"method": "r²SCAN+rVV10", "program": "our DFT code", "energy_above_hull_meV_per_atom": 81, "magnetic_order_without_4f_moments": "none"}, "run_times": {"this_property": ["Our DFT code, r²SCAN+rVV10 single point with density of states (56 atoms, 48 k-points, 7×7×7 k-mesh for the density of states): 2.8 min on 16 vCPUs (AMD EPYC)."]}}